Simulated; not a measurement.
{"formula": "TaNiZn", "space_group": "P-62m", "property": "electric field gradients and quadrupole couplings", "method": {"name": "r²SCAN", "program": "our DFT code", "known_error": "In our tests on 74 crystals, 83 quadrupole couplings of various elements lay typically 10% from the measured ones, and within 25% four times in five, though small ones can be far off."}, "notes": ["The gradients are for atoms at rest. Vzz is the tensor's principal value of largest size. A coupling is the size of eQVzz/h, for the isotope's tabulated quadrupole moment Q (Stone, IAEA, INDC(NDS)-0833, 2021). A site's number counts its element's sites in the structure's order.", "Spin–orbit coupling is left out, which can move the gradients at and beside Ta. In our tests it moved some heavy elements' by next to nothing, and Bi's in Bi₂Se₃ by over half."], "caution": "Some of these results are doubtful; see the notes after them.", "structure": {"cell": {"a": 7.142, "c": 2.787}, "sites": [["Ta", "3f", 0.3754, 0, 0], ["Ni", "1a", 0, 0, 0], ["Ni", "2d", "1/3", "2/3", 0.5], ["Zn", "3g", 0.7124, 0, 0.5]], "relaxed_in": "r²SCAN", "starting_structure": "a calculated one from the Alexandria database"}, "values": {"sites": {"Ta": {"Vzz_1e21_V_per_m2": 5.16, "asymmetry": 0.74, "isotope": "181Ta", "quadrupole_coupling_size_MHz": 396, "highest_NQR_line_MHz": 79.8}, "Ni1": {"Vzz_1e21_V_per_m2": 2.23, "asymmetry": 0.0, "isotope": "61Ni", "quadrupole_coupling_size_MHz": 8.75, "highest_NQR_line_MHz": 4.38}, "Ni2": {"Vzz_1e21_V_per_m2": 1.57, "asymmetry": 0.0, "isotope": "61Ni", "quadrupole_coupling_size_MHz": 6.16, "highest_NQR_line_MHz": 3.08}, "Zn": {"Vzz_1e21_V_per_m2": 2.73, "asymmetry": 0.65, "Vzz_axis": "along c", "isotope": "67Zn", "quadrupole_coupling_size_MHz": 8.05, "highest_NQR_line_MHz": 2.26}}}, "ground_state": {"method": "r²SCAN", "program": "our DFT code", "energy_above_hull_meV_per_atom": 49, "magnetic_order": "none"}, "notes_on_the_results": {"notes": ["The gradient at Ni1 and Ni2 is less sure than the known error says. In our repeats of gradients over 0.3 × 10²¹ V/m² that passed our other checks, our DFT code's and VASP's sizes differed by over a quarter at 17 of 48 sites of Ni and 12 of 44 of Ir, against 4% of all others.", "At Ta, Ni1 and Ni2, a coarser mesh of k-points may change the gradient by up to a quarter, or by 0.04 × 10²¹ V/m² where it is small."]}, "run_times": {"this_property": ["Our DFT code, r²SCAN single point with electric field gradients (9 atoms, 4,176 k-points): 23 s on 16 vCPUs (AMD EPYC).", "Our DFT code, r²SCAN single point with electric field gradients (9 atoms, 1,863 k-points): 45 s on 4 vCPUs (AMD EPYC).", "Together these used 9.1 vCPU-minutes."]}}